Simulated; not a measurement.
{"material": "amorphous C₃₅Si₃₅B₃₀ at 2.308 g/cm³", "nominal_atomic_percent": {"B": 30.0, "C": 35.0, "Si": 35.0}, "how_its_cells_were_made": "Learned potentials (NEPs) cooled 6 melts of about 100 atoms (starting temperature 3100 to 3300 K) at 7.1 to 120 K/ps, at the stated density. Of several coolings of each, the amorphous one of lowest energy was annealed by the learned potential PET-MAD. The amorphous ones were 6 from the NEP fitted to PBEsol. VASP, in r²SCAN+rVV10 without spin, then relaxed each glass's atoms at 0 K. Springs hindered gas molecules from forming while it was hot. The density is an input. So fast a quench leaves far more dangling bonds than a real film has, and the composition may really crystallise or unmix.", "cell": "Number 1 of 6. One cell's values scatter about the glass's.", "atoms_in_the_cell": {"B": 30, "C": 35, "Si": 35}, "structure": {"method": "A learned potential's quench, last relaxed in r²SCAN+rVV10 by our DFT code.", "cubic_cell_side_angstrom": 10.752, "positions_angstrom": {"B": [[2.56, 7.78, 4.7], [2.24, 6.04, 6.62], [1.75, 5.35, 3.05], [2.38, 3.62, 3.11], [4.3, 2.82, 7.34], [9.0, 2.13, 8.89], [9.78, 2.22, 7.12], [3.22, 6.33, 3.27], [8.27, 0.68, 8.04], [7.05, 4.95, 0.13], [8.63, 6.64, 10.36], [1.85, 1.38, 6.51], [4.98, 7.32, 6.65], [4.47, 0.51, 4.01], [2.57, 4.38, 5.96], [1.11, 2.44, 3.48], [8.25, 0.48, 0.36], [3.56, 10.23, 0.47], [2.63, 3.24, 4.68], [0.75, 4.61, 8.28], [6.34, 5.47, 4.24], [5.34, 7.06, 5.03], [6.47, 0.18, 2.22], [3.06, 4.84, 4.17], [4.69, 5.65, 3.79], [3.58, 1.03, 5.3], [7.09, 4.52, 1.74], [8.51, 4.18, 6.82], [7.41, 4.29, 3.38], [3.12, 2.53, 6.16]], "C": [[5.63, 8.95, 9.76], [7.07, 6.29, 10.18], [0.77, 8.92, 0.51], [2.79, 7.11, 9.69], [8.12, 4.93, 7.99], [10.51, 7.53, 8.41], [9.27, 3.33, 5.91], [1.62, 9.68, 8.51], [6.89, 6.9, 4.65], [7.59, 8.03, 7.66], [2.5, 0.04, 5.9], [3.42, 9.4, 1.75], [9.36, 10.4, 8.68], [0.46, 1.56, 7.2], [5.43, 10.5, 3.23], [8.91, 0.7, 9.62], [10.33, 2.82, 2.97], [1.42, 8.44, 3.79], [9.28, 8.29, 2.99], [4.08, 7.49, 4.05], [9.24, 0.18, 1.58], [6.76, 0.35, 0.76], [6.17, 7.64, 1.88], [8.29, 5.39, 2.3], [0.3, 5.54, 3.66], [1.21, 0.78, 3.29], [10.57, 9.65, 5.9], [1.18, 4.9, 6.66], [6.8, 0.42, 7.87], [9.81, 6.83, 5.61], [2.33, 6.44, 1.97], [4.56, 8.75, 7.27], [5.16, 6.33, 7.87], [8.63, 8.19, 10.71], [2.12, 7.57, 6.25]], "Si": [[1.78, 10.39, 10.3], [7.74, 7.17, 2.91], [5.31, 0.03, 10.41], [2.96, 0.48, 2.54], [10.59, 7.33, 3.91], [2.44, 5.21, 9.21], [3.05, 2.63, 1.4], [0.24, 7.85, 6.6], [4.85, 8.7, 2.75], [10.68, 1.28, 1.9], [8.7, 2.72, 4.1], [8.13, 7.66, 5.84], [4.08, 4.82, 7.61], [9.86, 4.59, 2.71], [9.74, 9.08, 1.24], [3.25, 5.97, 0.45], [5.66, 1.77, 8.5], [6.22, 9.37, 7.98], [9.0, 9.48, 4.7], [0.34, 2.71, 8.77], [7.52, 3.47, 9.24], [1.19, 8.11, 9.54], [8.26, 0.44, 3.27], [9.01, 8.58, 8.85], [1.16, 10.16, 4.66], [4.37, 7.77, 8.91], [5.33, 5.9, 1.72], [1.23, 1.85, 0.04], [9.89, 5.76, 8.9], [10.53, 5.08, 5.49], [6.95, 6.34, 8.31], [1.89, 8.3, 1.93], [6.75, 8.02, 0.15], [0.11, 10.53, 7.58], [2.84, 9.29, 7.04]]}}, "density": {"method": "It's an input.", "g_per_cm3": 2.31}, "pressure": {"method": "The static pressure at that density, in r²SCAN+rVV10 by our DFT code.", "known_error": "It was within 1.5 GPa of VASP's in 19 films. It depends on the quench, and isn't a prediction of a deposited film's stress.", "gpa": -7.2}, "thermal_conductivity": {"method": "Calculated by the harmonic theory of Allen and Feldman, in r²SCAN+rVV10 without spin, by our plane-wave PAW DFT code. That relaxed the cell's atoms again at its volume, to 0.003 eV/Å, and found its force constants by perturbation theory, at 500 eV and the k-point (¼, ¼, ¼). They were interpolated to 4×4×4 wavevectors. The long-ranged forces of the Born charges are left out in this cell, where the filled and empty levels at that k-point, which may be a defect's, lie within 0.5 eV, and the levels there are smeared by 0.05 eV. A mode's diffusivity sums its couplings to the others by the heat flux, and we gave that sum's delta function a Gaussian's standard deviation of 1.7 meV, which is four spacings of the lower half of the modes. The modes have Bose–Einstein statistics, and the structure is frozen at every temperature. Anharmonicity, the long free paths of sound waves, any electrons' heat and a film's interfaces are left out.", "known_error": "It failed its check, and can read far too low. For 17 films of silicon nitride, silicon and carbon at room temperature, it gave a median 0.7 of the measured value, and 0.4 to 1.0 for eight in ten. It told them apart no better than one constant does. Hydrogenated silicon came out at a third of the measured value, and a bulk diamond-like carbon at under a tenth. Three carbon films read 0.8 to 1.5 at room temperature, and 0.4 to 0.9 at 100 K.", "cautions": ["Some of these results are doubtful; see the notes after them."], "at_300_k_w_per_m_k": 1.04, "along_x_y_and_z_at_300_k_w_per_m_k": [1.13, 0.958, 1.02], "by_temperature_w_per_m_k": {"100 K": 0.43, "150 K": 0.667, "200 K": 0.837, "250 K": 0.954, "300 K": 1.04, "400 K": 1.14, "500 K": 1.19, "600 K": 1.23}, "notes_on_the_results": {"cautions": ["In this cell, halving or doubling the Gaussian changes the value at 100 K by 18%."]}}, "run_times": ["r²SCAN+rVV10 relaxation, perturbation theory and Allen–Feldman sums in our DFT code (100 atoms): 440 s on 16 vCPUs (AMD EPYC)."]}